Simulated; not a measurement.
{"formula": "YMo6S8", "space_group": "R-3", "property": "core-level binding energy in X-ray photoemission", "of": {"line": "S 2p3/2"}, "method": {"name": "HSE06 without the valence electrons' spin–orbit coupling, with a core electron lifted to the Fermi level on one atom in a supercell of 30 atoms, and the valence electrons relaxed (ΔSCF)", "program": "dft", "known_error": "In our tests without moments, this calculation in HSE06 missed 25 measured lines of B to Ti by 0.45 eV on average, mostly on the low side."}, "notes": ["The sites of S are numbered as the structure lists them, and a value without a site is the mean over its atoms.", "The energies are the calculation's own, with no measured line to set their scale. In the supercell, the DFT code's search for a lower state of the electrons was off. Satellites, vibrations and surfaces are left out."], "values": {"binding_energy_from_the_fermi_level_eV": 161.1, "binding_energy_from_the_fermi_level_by_site_eV": {"S1": 160.86, "S2": 161.18}, "counted_from": "the Fermi level"}, "structure": {"cell": {"a": 9.141, "c": 11.316}, "sites": [["Y", "3a", 0, 0, 0], ["Mo", "18f", 0.0177, 0.1753, 0.4023], ["S", "6c", 0, 0, 0.2382], ["S", "18f", 0.0013, 0.622, 0.7488]], "relaxed_in": "r²SCAN", "starting_structure": "a calculated one from the Materials Project"}, "ground_state": {"method": "r²SCAN", "program": "dft", "energy_above_hull_meV_per_atom": 0, "magnetic_order": "none"}, "notes_on_the_results": {"notes": ["The same calculation in plain r²SCAN gives a mean of 163.32 eV. Part of that difference is the core's own, and alike in all of the element's crystals.", "The remaining notes are on the crystal's structure and ground state.", "The ground state's Fermi level lies about 0.2 eV below a gap of about 1.1 eV, with 1 hole between them for every 15 atoms."]}, "run_times": {"this_property": ["HSE06 single point (15 atoms, 100 k-points): 29 s on 16 vCPUs (AMD EPYC).", "HSE06 ΔSCF core-level binding energy from a ground state and a spin-polarised core-hole run (30 atoms, 50 k-points): 31 min on 16 vCPUs (AMD EPYC).", "HSE06 ΔSCF core-level binding energy from a ground state and a spin-polarised core-hole run (30 atoms, 50 k-points): 87 min on 32 vCPUs (Intel Xeon).", "r²SCAN single point (15 atoms, 100 k-points): 13 s on 4 vCPUs (Intel Xeon).", "r²SCAN ΔSCF core-level binding energy from a ground state and a spin-polarised core-hole run, 2 runs (30 atoms, 50 k-points): 45 s to 2.9 min each on 16 vCPUs (AMD EPYC).", "Together these used 56 vCPU-hours."]}}